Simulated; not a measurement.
{"formula": "MgNi3Al9", "space_group": "C2/m", "property": "relaxed structure and formation energy", "method": {"name": "r²SCAN", "program": "dft", "known_error": "On alloys and other crystals with few anions or none in our tests, it missed measured formation enthalpies by 0.05 eV per atom and volumes by 1.5% on average. Its competing phases and elements may have used any of our builds. Put on one zero, their energies agreed within 0.13 meV per atom in nine of ten, but about one magnetic run in fifty ended in another state."}, "notes": ["A learned potential took the relaxation's first steps, and DFT finished it. No distortion of lower symmetry was looked for, except any that an order of spins or orbitals brings, so the crystal may be unstable against one.", "The hull is built from a list of measured and predicted phases of these elements, in the same method. Most of those were relaxed by a learned potential and then loosely by DFT, which in a few left the potential's cell as it was.", "In our tests the cohesive energies of 22 transition metals missed by 0.4 eV per atom on average, and a compound carries its elements' errors in proportion.", "The states at the Fermi level are averaged over about 0.1 eV.", "A label such as Ni1 counts that element's sites, in the structure's order.", "The formation energy is relative to hcp Mg, ferromagnetic fcc Ni and fcc Al.", "Our list of phases has no other structure of this formula, so none was compared."], "structure": {"cell": {"a": 5.017, "b": 12.315, "c": 6.562, "beta": 111.48}, "sites": [["Mg", "2a", 0, 0, 0], ["Ni", "2d", 0, 0.5, 0.5], ["Ni", "4e", 0.25, 0.25, 0], ["Al", "2c", 0, 0, 0.5], ["Al", "8j", 0.0961, 0.3883, 0.2129], ["Al", "8j", 0.1678, 0.1771, 0.3348]], "relaxed_in": "r²SCAN", "before_relaxation": {"source": "a calculated one from the Alexandria database", "space_group": "C2/m", "cell": {"a": 5.068, "b": 12.431, "c": 6.602, "beta": 111.27}, "sites": [["Mg", "2a", 0, 0, 0], ["Ni", "2d", 0, 0.5, 0.5], ["Ni", "4e", 0.25, 0.25, 0], ["Al", "2c", 0, 0, 0.5], ["Al", "8j", 0.0959, 0.3886, 0.2129], ["Al", "8j", 0.1662, 0.1768, 0.3343]]}}, "values": {"formation_energy_eV_per_atom": -0.328, "energy_above_hull_meV_per_atom": 54, "cohesive_energy_eV_per_atom": 4.02, "band_gap_eV": 0.0, "states_at_fermi_level_per_eV_per_atom": 0.26, "unenhanced_sommerfeld_coefficient_mJ_per_K2_per_mol_of_atoms": 0.61, "density_g_per_cm3": 3.9, "volume_Å3_per_atom": 14.51, "magnetic_order": "none", "dimensions_of_bonding": 3, "is_polar": false, "nearest_neighbours_Å": {"Ni–Al": 2.47, "Mg–Al": 2.99}, "neighbours": {"Mg": "14 Al at 2.99 to 3.28 Å and 6 Ni at 3.32 Å", "Ni1": "10 Al (2 at 2.51, 4 at 2.52 and 4 at 2.72 Å) and 2 Mg at 3.32 Å [icosahedron]", "Ni2": "8 Al at 2.47 to 2.58 Å, 2 Ni at 2.51 Å and 2 Mg at 3.32 Å [distorted icosahedron]", "Al1": "2 Ni at 2.51 Å, 8 Al (4 at 2.60 and 4 at 2.70 Å) and 2 Mg at 3.28 Å [icosahedron]", "Al2": "3 Ni (1 at 2.47, 1 at 2.50 and 1 at 2.52 Å), 7 Al at 2.60 to 2.88 Å and 2 Mg at 3.12 and 3.17 Å [distorted icosahedron]", "Al3": "3 Ni (1 at 2.54, 1 at 2.58 and 1 at 2.72 Å), 10 Al at 2.68 to 3.24 Å and 1 Mg at 2.99 Å"}, "lowest_mixture_of_other_formulas": [{"formula": "NiAl3", "space_group": "Pnma", "share_of_atoms": 0.587, "formation_energy_eV_per_atom": -0.412, "structure_is_from": "the Materials Project"}, {"formula": "MgNiAl4", "space_group": "Pmma", "share_of_atoms": 0.21, "formation_energy_eV_per_atom": -0.282, "structure_is_from": "Alexandria"}, {"formula": "Mg6Ni7Al16", "space_group": "Fm-3m", "share_of_atoms": 0.203, "formation_energy_eV_per_atom": -0.399, "structure_is_by_analogy": true}], "energy_above_that_mixture_meV_per_atom": 54}, "notes_on_the_results": {"notes": ["No lower state came from starting with parallel spins."]}, "run_times": {"relaxation_and_ground_state": ["The learned potential PET-OMat, first guess at the structure, which DFT may not use (13 atoms): 11 s on 4 vCPUs (AMD EPYC).", "r²SCAN single point, 2 runs (13 atoms): 12 s (192 k-points, light settings) and 13 s (48 k-points, spin-polarised) on 4 vCPUs (AMD EPYC).", "r²SCAN single point, 3 runs (13 atoms): from 9 s (192 k-points, spin-polarised, light settings) to 12 s (480 k-points) on 16 vCPUs (AMD EPYC), summing to 31 s.", "r²SCAN relaxation, 2 runs (13 atoms): 10 s (240 k-points, 5 steps) and 15 s (480 k-points, 4 steps) on 16 vCPUs (AMD EPYC).", "r²SCAN single point with band energies (13 atoms, 240 k-points, bands at 338 k-points): 10 s on 16 vCPUs (AMD EPYC).", "Together these used 20 vCPU-minutes."]}}